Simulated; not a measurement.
{"formula": "Hg(HF2)2", "space_group": "Fddd", "property": "electric field gradients and quadrupole couplings", "method": {"name": "r²SCAN", "program": "dft", "known_error": "These runs use's own PAW data, which differ from the ground state's."}, "notes": ["The gradients are for atoms at rest. Vzz is the tensor's principal value of largest size. A coupling is the size of eQVzz/h, for the isotope's tabulated quadrupole moment Q (Stone, IAEA, INDC(NDS)-0833, 2021).", "Spin–orbit coupling is left out, which can move the gradients at and beside Hg. In our tests it moved some heavy elements' by next to nothing, and Bi's in Bi₂Se₃ by over half.", "We haven't compared a gradient at Hg with measurement, so the known error doesn't cover it.", "Our tests had no ²H.", "The remaining notes are on the crystal's structure and ground state.", "The gap of a halide in r²SCAN is typically 25 to 35% too narrow, by our tests.", "With spin–orbit coupling a gap in r²SCAN is usually too narrow, so it needn't be nearer the real one than the gap without."], "caution": "Some of these results are doubtful; see the notes after them.", "values": {"sites": {"Hg": {"Vzz_1e21_V_per_m2": 4.27, "asymmetry": 0.06, "Vzz_axis": "along c", "isotope": "201Hg", "quadrupole_coupling_size_MHz": 39.9, "highest_NQR_line_MHz": 20.0}, "H": {"Vzz_1e21_V_per_m2": 0.77, "asymmetry": 0.0, "isotope": "2H", "quadrupole_coupling_size_MHz": 0.053, "highest_NQR_line_MHz": 0.04}, "F": {"Vzz_1e21_V_per_m2": 10.6, "asymmetry": 0.95}}}, "structure": {"origin_choice": 2, "cell": {"a": 5.579, "b": 10.322, "c": 10.62}, "sites": [["Hg", "8a", 0.125, 0.125, 0.125], ["H", "16g", 0.125, 0.125, 0.5042], ["F", "32h", 0.0319, 0.3048, 0.9929]], "relaxed_in": "r²SCAN", "starting_structure": "a calculated one, made by putting other elements into a structure from the Materials Project or the Crystallography Open Database and relaxing it with the learned potential PET-OMat"}, "ground_state": {"method": "r²SCAN", "program": "dft", "energy_above_hull_meV_per_atom": 0, "magnetic_order": "none"}, "notes_on_the_results": {"notes": ["Where the asymmetry is near 1, Vzz's sign and axis say little.", "The remaining notes are on the crystal's structure and ground state.", "Learned potentials relaxed some other structures of this formula and put them higher, and DFT didn't calculate them, so one may still be lower."]}, "run_times": {"this_property": ["r²SCAN single point with electric field gradients (14 atoms, 256 k-points): 17 s on 4 vCPUs (Intel Xeon)."]}}